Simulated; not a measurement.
{"formula": "Rh3ZnAl2", "space_group": "P4/mmm", "property": "optical response and colour of a metal", "method": {"name": "r²SCAN", "program": "dft", "known_error": "In our tests on 21 metals, its reflectance near 633 nm missed the measured one by 4 percentage points in the median, but by 19 to 28 in copper, TiN and AuAl₂, and in an earlier test by 38 in VN."}, "notes": ["The spectrum is that of independent particles, without local fields or spin–orbit coupling. The free electrons' damping isn't calculated, but taken as 0.1 eV. The transitions between bands are smeared by 0.1 eV, and their lifetimes, which would smooth peaks and dips, are left out.", "A reflectance is a flat surface's at normal incidence, and the colour is that of its mirror reflection in daylight. They and ε are means over polarisations. The film is free-standing and has that mean ε, and the sunlight is AM1.5G. The sphere is far smaller than the wavelength, and a value for a range is a mean over photon energy.", "The lowest plasmon is taken as the first energy at which ε₁ rises through zero with an ε₂ under 2, or under 5 if that zero is sharp. The strongest peak of energy loss can lie far higher. Over 8 eV ε₁ often grazes zero, so the plasmon can be many eV wide, and another zero could have counted. Its energy hasn't been tested against measurement."], "values": {"unscreened_plasma_energy_of_free_electrons_eV": 5.03, "least_unscreened_plasma_energy_over_polarisations_eV": 4.59, "polarisation_of_plasmon_and_onset": "across c", "lowest_plasmon_eV": 19.71, "interband_onset_eV": null, "reflectance_percent": {"450 nm": 49, "550 nm": 50, "633 nm": 51, "650 nm": 51}, "permittivity_at_633_nm": {"ε1": 0.84, "ε2": 18}, "interband_ε2": {"0.5 eV": 31, "0.75 eV": 21, "1 eV": 18, "1.25 eV": 18, "1.5 eV": 18, "2 eV": 17, "3 eV": 12, "5 eV": 4.5}, "colour_CIELAB": {"L*": 76, "a*": 0, "b*": 1, "C*": 1}, "sunlight_absorbed_by_an_opaque_piece_percent": 44, "daylight_through_a_10_nm_film_percent": 27, "width_of_hyperbolic_range_eV": 0.0, "absorption_of_a_small_sphere_in_water_um2_per_um3": {"400 to 700 nm": 17, "700 to 1350 nm": 7.1}, "mean_interband_ε2_from_800_to_2500_nm": 20}, "structure": {"cell": {"a": 2.975, "c": 8.951}, "sites": [["Rh", "1a", 0, 0, 0], ["Rh", "2g", 0, 0, 0.3285], ["Zn", "1d", 0.5, 0.5, 0.5], ["Al", "2h", 0.5, 0.5, 0.1696]], "relaxed_in": "r²SCAN", "starting_structure": "a calculated one from the Open Quantum Materials Database"}, "ground_state": {"method": "r²SCAN", "program": "dft", "energy_above_hull_meV_per_atom": 0, "magnetic_order": "none"}, "notes_on_the_results": {"notes": ["The free electrons' plasma energy is 5.03 eV (5.2 across c and 4.6 along c). The plasmon is given for light polarised across c, where the crystal conducts best. That polarisation's ε₁ first rises through zero at 1.45 eV, but with an ε₂ of 19 that is too damped to count as a plasmon. The lowest zero that is sharp, or has little loss, is the plasmon at 19.71 eV.", "Up to 8 eV, the mean ε₂ of the transitions between bands has a local peak of 8.1 at 6.4 eV. For light polarised across c, the ε₂ of the transitions between bands is already over 1 at 0.3 eV, the lowest energy that is looked at, so no onset is given. A clear window, in which it stays under 1 just above the plasmon, is looked for only where the plasmon lies under 5 eV.", "Between 0.5 and 5 eV, a small sphere of it in water absorbs with its most prominent peak at 4.48 eV, where its cross-section for each volume is 64 μm² per μm³ and ε is −0.31 + 5.6i for the polarisation that absorbs most. The sphere's plasmon needs ε₁ near −3.5 and a small ε₂.", "From 2.33 eV to 2.62 eV, ε₁ is negative for one polarisation and positive for another, and that is the widest of several such stretches. But to count as hyperbolic it has to be larger in size than ε₂ in both, and no such range is 0.05 eV wide. Within that stretch it comes nearest at 2.56 eV, where ε is −0.26 + 15i across c and 0.24 + 15i along c."]}, "run_times": {"this_property": ["r²SCAN single point with independent-particle optics (6 atoms, 726 k-points, 41 empty bands, k·p interpolation between the k-points): 6.3 min on 4 vCPUs (AMD EPYC)."]}}